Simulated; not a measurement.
{"formula": "HfS3", "space_group": "Cmcm", "property": "point defect", "of": {"defect": "O on S's site", "site": ["S", "4c", 0, 0.7239, 0.25]}, "method": {"name": "r²SCAN+rVV10 supercell at one k-point, searched from several starting structures in PBEsol, corrected for its size, and set against HSE06's band edges", "program": "VASP 6.6.1, with our DFT code for the band edges and the permittivity, and pydefect 0.10.1 for the correction"}, "notes": ["Charges from +2 to −2 were calculated, in a supercell of 48 atoms whose images lie 10.1 Å apart. There, at one mean-value k-point, away from Γ, VASP relaxed 21 defect structures with PBEsol, and then, with r²SCAN+rVV10, the best at each charge that the defect held. A relaxation stops, often at its first step in the second functional, once it is predicted to gain under 4 meV more in the first or 8 meV in the second, and that gain is counted. One that runs out of steps may have up to 50 meV left. The size correction (after Kumagai and Oba) uses a static permittivity of 5.5 to 14.3 by axis. Of two sites it is on the one that is lowest at a charge of 0, by 0.18 eV in PBEsol. Its other charges were started only there, and on another site its levels may differ.", "O₂ is taken as no richer than at 1000 K and 1 bar, and all else is at 0 K.", "The remaining notes are on the crystal's structure and ground state.", "The gap in r²SCAN+rVV10 is typically 20 to 30% too narrow, by our tests."], "caution": "Some of these results are doubtful; see the notes after them.", "values": {"host_band_gap_eV": 1.79, "stable_charges": [0, -2], "transition_levels": [{"charges": "0/-2", "above_valence_band_eV": 1.73, "below_conduction_band_eV": 0.06}], "formation_energy_with_fermi_level_at_valence_band_top_eV": {"0": 1.33, "-1": 3.22, "-2": 4.79}, "formation_energy_with_fermi_level_in_mid_gap_eV": 1.33, "growth_for_these_energies": {"favours_the_defect": "most", "chemical_potentials_from_elements_at_0_K_eV": {"O": -3.02, "S": 0.0}, "in_equilibrium_with": ["elemental S", "solid HfO₂ from the Materials Project"]}, "capture_of_a_carrier": {"charge_before": -2, "captures": "hole", "zero_phonon_line_eV": 1.57, "relaxation_energy_eV": 0.61, "mean_phonon_energy_meV": 24, "huang_rhys_factor": 25.3, "classical_barrier_to_nonradiative_capture_eV": 0.38, "emission_peak_if_radiative_eV": 0.96, "emission_width_at_300_K_eV": 0.43}}, "structure": {"cell": {"a": 5.1, "b": 18.193, "c": 3.596}, "sites": [["Hf", "4c", 0, 0.1742, 0.25], ["S", "4c", 0, 0.7239, 0.25], ["S", "8g", 0.2042, 0.9111, 0.25]], "relaxed_in": "r²SCAN+rVV10", "starting_structure": "a calculated one from the Alexandria database"}, "ground_state": {"method": "r²SCAN+rVV10", "program": "our DFT code", "energy_above_hull_meV_per_atom": 8, "magnetic_order": "none"}, "notes_on_the_results": {"notes": ["Aligned by the mean electrostatic potential, HSE06's valence-band top lies 0.35 eV below r²SCAN+rVV10's, and its conduction-band bottom 0.20 eV above r²SCAN+rVV10's, whose gap is 1.25 eV with the supercell's settings. These values leave out spin–orbit coupling, which hardly changes the ground state's gap. Unless it is said below, a deep level stays put while those edges move, so its depth changes by that edge's shift.", "The level (0/−2) takes more than one electron at once (negative U), and there the charge −1 lies 0.16 eV higher.", "At a charge of 0, it has 3 Hf at 2.11 to 2.34 Å, where S had 4 Hf at 2.58 to 2.71 Å (of which 1 Hf is now 3.42 Å away), and lies 0.6 Å off the site. At a charge of −2, it has 3 Hf at 2.07 to 2.48 Å, where S had 4 Hf at 2.58 to 2.71 Å (of which 1 Hf is now 3.42 Å away), and lies 0.6 Å off the site.", "At a charge of −2 the defect can capture a hole from the valence-band top, which frees 1.57 eV. The atoms then move, by 3.3 amu^½ Å in mass-weighted distance, and give 0.61 eV to phonons, so the emission peaks at 0.96 eV. Of that relaxation, 0.08 eV is the correction for the cell's size, mostly for the ions' polarisation beyond it. The motion and its forces are only those within the cell. By the forces that set off that motion, the phonons' mean energy is 24 meV, and so the Huang–Rhys factor is 25. That makes the band 0.29 eV wide at half its height in the cold, and 0.43 eV at 300 K. The two states' parabolas cross 0.38 eV up, which is the classical barrier to capture without light. Any error in HSE06's gap passes into these energies. This capture is at the level (−1/−2), 1.57 eV above the valence-band top and 0.22 eV below the conduction-band bottom. That isn't among the levels above, since the state at a charge of −1 misses being stable by 0.16 eV where it comes nearest. In that state, with one unpaired electron and 79% of the atoms' spin on four S, it has 3 Hf at 2.09 to 2.37 Å, where S had 4 Hf at 2.58 to 2.71 Å (of which 1 Hf is now 3.43 Å away), and lies 0.6 Å off the site. Stiff modes rule the phonons' mean energy, so the Huang–Rhys factor is a lower bound. In our tests in GaN, this method's emission peaks were 0.15 to 0.9 eV too low.", "That near the conduction-band bottom, and at so high a charge, (0/−2) may not lie in the gap at all, given the error of the correction for the cell's size.", "With the Fermi level at the valence-band top, the formation energy is 3.13 eV at a charge of +2. By these runs that charge is never stable, and in a larger cell the defect may not keep it.", "The level (0/−2) lies inside r²SCAN's own conduction band, and would leave the gap if it moved with that edge to HSE06's. An electron that might trap itself beside it wasn't sought. Only the nearest neighbours are listed, so longer bonds may be left out.", "The remaining notes are on the crystal's structure and ground state.", "The crystal lies 8 meV per atom above another structure of this formula, one from the Materials Project in space group P2_1/m."], "on_the_method": {"known_error": "This sort of defect wasn't checked systematically, but donors' levels deeper than 0.1 eV were 0.4 eV from measured ones on average, and anion vacancies' 0.6 eV; formation energies were 0.5 eV off for Schottky and Frenkel pairs, nearly all in halides, and a like calculation of neutral oxygen vacancies was 0.8 eV off."}}, "run_times": {"this_property": ["Our DFT code, r²SCAN single point, 2 runs (8 atoms): 8 s (60 k-points) and 10 s (224 k-points) on 4 vCPUs (AMD EPYC).", "Our DFT code, r²SCAN single point with band energies, 2 runs (8 atoms, 60 k-points): 6 s (bands at 4 k-points) and 10 s (bands at 68 k-points) on 4 vCPUs (AMD EPYC).", "Our DFT code, HSE06 single point with band energies (8 atoms, 96 k-points, bands at 1 k-point): 47 s on 16 vCPUs (AMD EPYC).", "Our DFT code, r²SCAN single point with band energies (8 atoms, 140 k-points, bands at 4 k-points): 5 s on 4 vCPUs (AMD EPYC).", "Our DFT code, r²SCAN DFPT Γ-point phonons, permittivity and Born charges with their ground state (8 atoms, 140 k-points, 480-point k-mesh for the density and further k-points of its own for the field's response): 55 s on 16 vCPUs (AMD EPYC).", "pydefect, finite-size charge corrections, 21 runs: 2 to 4 s each on 4 vCPUs (AMD EPYC), summing to 59 s.", "Its runs, timed or not, include those on the perfect crystal, and any on an element, but not those behind its hull of competing phases."]}}